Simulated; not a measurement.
{"formula": "KCu(CO3)F", "space_group": "Pmc2_1", "property": "refractive index and optical absorption", "method": {"name": "r²SCAN by independent particles, moved to HSE06's gap, without excitons, local fields, phonons or spin–orbit coupling", "program": "dft", "known_error": "We have no test on magnets, and in our tests on 54 other crystals with direct gaps over 1.2 eV, it missed the refractive index measured below the gap by 3% on average."}, "notes": ["The onsets share the error of HSE06's gap. In our tests on nine magnetic oxides of copper, HSE06's gap was always wider than the measured one, by 1.4 eV on average.", "The remaining notes are on the crystal's structure and ground state.", "r²SCAN can choose the wrong magnetic order, or give one to a crystal that really has none."], "caution": "Some of these results are doubtful; see the notes after them.", "values": {"refractive_index_at_long_wavelengths": 1.68, "electronic_permittivity": 2.82, "refractive_index_at_589_nm": 1.72, "refractive_index_at_589_nm_by_polarisation": {"along a": 1.72, "along b": 1.66, "along c": 1.79}, "birefringence_at_long_wavelengths": 0.107, "birefringence_at_589_nm": 0.127, "abbe_number": 19, "onset_of_direct_absorption_at_1_per_μm_eV": 3.82, "onset_above_band_gap_eV": 0.1, "onset_of_direct_absorption_at_10_per_μm_eV": 3.94, "direct_absorption_at_589_nm_per_μm": 0, "efficiency_of_an_ideal_solar_cell_0.5_μm_thick_by_direct_absorption_percent": 0.2}, "structure": {"cell": {"a": 3.967, "b": 5.055, "c": 8.967}, "sites": [["K", "2a", 0, 0.2074, 0], ["Cu", "2b", 0.5, 0.2924, 0.3453], ["C", "2b", 0.5, 0.2836, 0.6636], ["O", "2b", 0.5, 0.1477, 0.5417], ["O", "2b", 0.5, 0.1679, 0.7884], ["O", "2b", 0.5, 0.4599, 0.1539], ["F", "2a", 0, 0.3115, 0.3503]], "relaxed_in": "r²SCAN", "starting_structure": "a measured one from the Crystallography Open Database"}, "ground_state": {"method": "r²SCAN", "program": "dft", "energy_above_hull_meV_per_atom": 0, "magnetic_order": "antiferromagnetic"}, "notes_on_the_results": {"notes": ["Every transition is moved up by 2.48 eV, which makes the least direct gap 3.82 eV, as in HSE06. The band gap in HSE06 is 3.72 eV, and without phonons nothing is absorbed between the two.", "The transition across r²SCAN's least direct gap is forbidden or nearly so: its Kane energy 2|p|²/m is under 0.01 eV. No transition at that point up to 3.0 eV higher has a mean Kane energy of 1 eV.", "The polarisations' onsets lie close together: their spread, from where one reaches 1 per μm to where all do, is 0.03 eV.", "Up to 11 eV, the mean ε₂, smoothed, has 5 peaks, of which the lowest in energy and the most prominent are 2.9 at 4.4 eV, 0.84 at 7.1 eV, 3.4 at 10.0 eV and 3.4 at 10.6 eV.", "The shift exceeds the gap that it corrects, so the strength of the absorption near the edge is uncertain. Where that absorption is strong, the index is uncertain too, even at long wavelengths. In a magnet one shift for all transitions is crude, and those within an ion's own shell, which colour many such crystals, are missing. Local fields, which are strong in a molecule or a molecular ion, would lower the index most along its bonds, and can halve the birefringence, though they hardly changed a carbonate's.", "The remaining notes are on the crystal's structure and ground state.", "Without a U, the gap in r²SCAN of a compound with moments on an open d shell can be several times too narrow."]}, "run_times": {"this_property": ["HSE06 single point with band energies (28 atoms, 24 k-points, bands at 5 k-points, spin-polarised): 1.8 min on 16 vCPUs (AMD EPYC).", "r²SCAN single point with independent-particle optics, 2 runs (28 atoms, 120 k-points, spin-polarised): 45 s (1 k-point for the optics, 36 empty bands) and 11 min (80 empty bands) on 16 vCPUs (AMD EPYC).", "Together these used 3.7 vCPU-hours."]}}